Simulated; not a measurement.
{"formula": "ScAl7N8", "space_group": "Cm", "property": "a dopant's or impurity's charge states, levels and formation energy", "of": {"defect": "K on Al's site", "site": ["Al", "2a", 0.5068, 0, 0.0055]}, "series": ["Guests on Al's site in ScAl7N8 (Cm)", "K on Al's site in different crystals"], "results": {"r²SCAN": {"method": {"name": "r²SCAN supercell at one k-point, searched from several starting structures in PBEsol, corrected for its size, and set against HSE06's band edges, with the energies of the states that are stable or nearly so from a larger supercell of 128 atoms", "program": "VASP 6.6.1 for the supercells and the alignment of the band edges, and our DFT code for the host's permittivities, gap in HSE06 and competing phases, with our own scripts for the search, the relaxations and the size correction", "known_error": "As it's run here, against 16 measured levels of s and p elements on a site (12 in Si or Ge), this method was 0.09 eV off on average, or 7% of the gap (34% at worst), where guessing mid-gap is 31% off. That passed our mark. It gave no value for 2 more. The tests of the method as it's run here weren't blind: the calculation, and our rules for which values count, were refined after results on those cases had been seen, though nothing was fitted to them. Localised holes have come out as much as 0.8 eV too deep, which for Zn in Ga₂O₃ was 108% of the measured depth. Formation energies were checked only for 8 interstitial 3d metals in Si, and were 0.43 eV (16%) from measured ones on average, and mostly too low.", "formation_energies": "They are VASP's, all lowered by 0.06 eV, which is our DFT code's difference from it on single points at a charge of −2, each with its own elements. That is because VASP's PAW files here are lighter."}, "values": {"host_band_gap_in_HSE06_eV": 5.35, "stable_charges": [0, -1, -2], "further_charges_may_be_stable": true, "transition_levels": [{"charges": "0/-1", "above_valence_band_eV": null, "below_conduction_band_eV": null}, {"charges": "-1/-2", "rests_on": "the carrier's orbital in the distorted cell without it, which avoids self-interaction", "above_valence_band_eV": 2.46, "below_conduction_band_eV": 2.88, "kind": "hole localised at the defect"}], "formation_energy_with_fermi_level_at_valence_band_top_eV": {"0": null, "-1": 7.85, "-2": 10.31}, "formation_energy_with_fermi_level_in_mid_gap_eV": 4.97, "growth_for_these_energies": {"favours_the_defect": "most", "chemical_potentials_from_elements_at_0_K_eV": {"K": 0.0, "Al": -2.23}, "in_equilibrium_with": ["the phases into which the crystal would decompose, in its place", "elemental K", "N₂ gas at 1000 K and 1 bar", "solid AlN from the Materials Project"]}, "unpaired_electrons": {"-1": 1, "-2": 0}, "capture_of_a_carrier": {"charge_before": -1, "captures": "electron", "zero_phonon_line_eV": 2.88, "relaxation_energy_eV": 0.74, "mean_phonon_energy_meV": 74, "huang_rhys_factor": 9.9, "classical_barrier_to_nonradiative_capture_eV": 1.57, "emission_peak_if_radiative_eV": 2.15, "emission_width_at_300_K_eV": 0.58}}, "bader_charges": {"method": "Bader's partition of r²SCAN's density in our DFT code, on VASP's structures and spins, in units of e. They are usually much smaller than formal charges.", "by_the_cell's_charge": {"−2": {"guest": 0.69, "atom_that_it_replaces": 2.5, "nearest_neighbours": [{"element": "N", "count": 4, "mean_charge": -2.29, "in_the_perfect_crystal": -2.42}]}}}, "second_code": {"method": "Our DFT code repeated the stable states in r²SCAN as single points on VASP's structures and spins, with its own PAW files and its own energies of the elements. It then searched each for a lower electronic state, with the spin free and the atoms held. The structures, the band edges, any change in a larger supercell and any hydrogen-like estimate are taken from the first calculation, so those aren't checked. For a localised carrier only the closed shell at its structure was repeated, since its energy is taken from that.", "levels_above_valence_band": {"(−1/−2)": {"VASP_eV": 2.46, "dft_eV": 2.44, "difference_as_percent_of_the_gap": -0.4}}, "formation_energy_from_the_elements_in_mid_gap": {"VASP_eV": 7.25, "dft_eV": 7.19, "difference_as_percent": -0.8}, "search_by_charge": {"−2": "It found no state more than 0.05 eV lower."}}}, "HSE06": {"method": {"name": "HSE06 supercell at one k-point, with the atoms relaxed from where r²SCAN left them after a search in PBEsol, and from its own state with a further hole, and corrected for its size, with r²SCAN's changes of energy in a larger supercell of 128 atoms", "program": "Our DFT code, after the semilocal runs in VASP 6.6.1, with our own scripts for the search, the relaxations and the size correction", "known_error": "As it's run here, against 18 measured levels of s and p elements on a site (13 in Si or Ge), this method was 0.08 eV off on average, or 9% of the gap (36% at worst), and mostly too high, where guessing mid-gap is 32% off. That passed our mark. The tests of the method as it's run here weren't blind: the calculation, and our rules for which values count, were refined after results on those cases had been seen, though nothing was fitted to them. It usually binds a localised hole less deeply than the study in r²SCAN does."}, "values": {"host_band_gap_eV": 5.35, "stable_charges": [2, 1, 0, -1, -2], "further_charges_may_be_stable": true, "transition_levels": [{"charges": "+2/+1", "above_valence_band_eV": 0.43, "below_conduction_band_eV": 4.92}, {"charges": "+1/0", "above_valence_band_eV": 1.07, "below_conduction_band_eV": 4.27}, {"charges": "0/-1", "above_valence_band_eV": 1.51, "below_conduction_band_eV": 3.83}, {"charges": "-1/-2", "above_valence_band_eV": 2.11, "below_conduction_band_eV": 3.23}], "capture_of_a_carrier": {"charge_before": -1, "captures": "electron", "zero_phonon_line_eV": 3.23, "relaxation_energy_eV": 0.81, "mean_phonon_energy_meV": 74, "huang_rhys_factor": 11.0, "classical_barrier_to_nonradiative_capture_eV": 1.81, "emission_peak_if_radiative_eV": 2.42, "emission_width_at_300_K_eV": 0.61}}}, "DD-RSH-CAM": {"method": {"name": "DD-RSH-CAM supercell at one k-point, with the atoms relaxed from where r²SCAN left them after a search in PBEsol, and from its own state with a further hole, and corrected for its size, with r²SCAN's changes of energy in a larger supercell of 128 atoms", "program": "Our DFT code, after the semilocal runs in VASP 6.6.1, with our own scripts for the search, the relaxations and the size correction", "known_error": "As it's run here, against 16 measured levels of s and p elements on a site (13 in Si or Ge), this method was 0.10 eV off on average, or 10% of the gap (42% at worst), and mostly too high, where guessing mid-gap is 31% off. That passed our mark. It gave no value for 2 more. The tests of the method as it's run here weren't blind: the calculation, and our rules for which values count, were refined after results on those cases had been seen, though nothing was fitted to them. Localised holes have come out over 1 eV too deep, which for Li in MgO is over 150% of the measured depth."}, "values": {"host_band_gap_eV": 6.0, "stable_charges": [2, 1, 0, -1, -2], "further_charges_may_be_stable": true, "transition_levels": [{"charges": "+2/+1", "above_valence_band_eV": 1.01, "below_conduction_band_eV": 4.99}, {"charges": "+1/0", "above_valence_band_eV": 1.71, "below_conduction_band_eV": 4.3}, {"charges": "0/-1", "above_valence_band_eV": 2.17, "below_conduction_band_eV": 3.84}, {"charges": "-1/-2", "above_valence_band_eV": 2.76, "below_conduction_band_eV": 3.24}], "capture_of_a_carrier": {"charge_before": -1, "captures": "electron", "zero_phonon_line_eV": 3.24, "relaxation_energy_eV": 0.9, "mean_phonon_energy_meV": 74, "huang_rhys_factor": 12.2, "classical_barrier_to_nonradiative_capture_eV": 1.52, "emission_peak_if_radiative_eV": 2.34, "emission_width_at_300_K_eV": 0.64}}}}, "formation_energy_from_the_elements_in_mid_gap": {"about": "The guest comes from its element at 0 K, and any atom that it replaces returns to its own, so no compound limits their chemical potentials. The Fermi level is in the middle of HSE06's gap, and each method has its own lowest charge there. The elements have r²SCAN's structures and magnetic orders in each method, but for weak moments and moves worth under 0.05 eV, and any change that r²SCAN found in a larger supercell is added in each, unless the notes on HSE06 say otherwise. Unless it's noted otherwise, the r²SCAN and rev-vdW-DF2 values are VASP's, shifted by our DFT code's difference from it on single points in r²SCAN. The HSE06 value comes from the same code and supercells as its levels, with no dispersion forces. The rev-vdW-DF2 value comes from single points in VASP on r²SCAN's structures and spins, at each charge within 0.5 eV of the lowest in r²SCAN. HSE06's and rev-vdW-DF2's formation energies haven't been checked against measurements.", "r²SCAN": {"program": "VASP, shifted towards our DFT code", "charge": -2, "energy_eV": 7.19}, "HSE06": {"program": "our DFT code", "charge": -2, "energy_eV": 7.28, "by_charge_with_fermi_level_at_valence_band_top_eV": {"+2": 7.49, "+1": 7.92, "0": 9.0, "−1": 10.51, "−2": 12.62}}, "rev-vdW-DF2": {"program": "VASP, shifted towards our DFT code", "charge": -2, "energy_eV": 6.89}, "agreement": {"on_the_sign": "they agree", "spread_eV": 0.39, "spread_as_percent_of_the_mean_size": 5}}, "explaining_quantities": {"about": "These are for the first supercell, and the charges that came out stable, except those whose energy is only an estimate. Each functional relaxes from the last one's structure, and stops once it's predicted to gain under 8 meV more (16 in r²SCAN, after its first step), so distances may be a few hundredths of an Å off its own minimum, or still the last one's. One k-point can split bonds that should be equal, by as much as 6% for a soft centre in a narrow gap, and so a splitting of that size doesn't show a real distortion. A guest's move off its site may be false too. Orbitals are Kohn–Sham ones at the supercell's one k-point, which misses the band edges, and count from that functional's own valence-band top with no correction for the cell's charge, so they aren't transition levels. The nearest atoms needn't all be bonded.", "host_band_edges_on_r²SCAN's_structure_with_the_mean_potentials_aligned": {"r²SCAN": {"valence_band_top_eV": 0.0, "conduction_band_bottom_eV": 4.67}, "HSE06": {"valence_band_top_eV": -0.62, "conduction_band_bottom_eV": 4.72}}, "host_static_permittivity_in_r²SCAN_principal_values": [8.4, 8.5, 10.1], "r²SCAN": {"moments_and_shares": "within VASP's atomic spheres", "nearest_atoms_of_the_replaced_atom_Å": {"N": [1.87, 1.87, 1.93, 1.95]}, "by_charge": {"-1": {"nearest_atoms_Å": {"N": [2.33, 2.38, 2.38, 2.48]}, "guest_off_its_site_Å": 0.21, "largest_move_of_a_host_atom_Å": 0.58, "percent_of_the_trapped_carrier_on_the_guest": 14}, "-2": {"nearest_atoms_Å": {"N": [2.38, 2.42, 2.46]}, "guest_off_its_site_Å": 0.09, "largest_move_of_a_host_atom_Å": 0.58, "the_cell's_moment_μB": 0, "highest_filled_orbital": {"eV": 0.85, "percent_on_the_guest": 8}, "lowest_empty_orbital": {"eV": 5.19, "percent_on_the_guest": 2}}}}, "HSE06": {"moments_and_shares": "Hirshfeld's and Voronoi's, in our DFT code", "nearest_atoms_of_the_replaced_atom_Å": {"N": [1.88, 1.88, 1.93, 1.96]}, "by_charge": {"+2": {"nearest_atoms_Å": {"N": [2.36, 2.36, 2.4, 2.41, 2.9]}, "guest_off_its_site_Å": 0.06, "largest_move_of_a_host_atom_Å": 0.52, "the_cell's_moment_μB": 4, "moment_on_the_guest_μB": 0.21, "highest_filled_orbital": {"eV": -0.15, "percent_on_the_guest": 0}, "lowest_empty_orbital": {"eV": 1.76, "percent_on_the_guest": 5}}, "+1": {"nearest_atoms_Å": {"N": [2.36, 2.36, 2.39, 2.48]}, "guest_off_its_site_Å": 0.05, "largest_move_of_a_host_atom_Å": 0.52, "the_cell's_moment_μB": 3, "moment_on_the_guest_μB": 0.16, "highest_filled_orbital": {"eV": 0.31, "percent_on_the_guest": 3}, "lowest_empty_orbital": {"eV": 1.93, "percent_on_the_guest": 6}}, "0": {"nearest_atoms_Å": {"N": [2.35, 2.37, 2.38, 2.49]}, "guest_off_its_site_Å": 0.18, "largest_move_of_a_host_atom_Å": 0.55, "the_cell's_moment_μB": 2, "moment_on_the_guest_μB": 0.11, "highest_filled_orbital": {"eV": 0.58, "percent_on_the_guest": 4}, "lowest_empty_orbital": {"eV": 2.04, "percent_on_the_guest": 6}}, "-1": {"nearest_atoms_Å": {"N": [2.34, 2.38, 2.38, 2.48]}, "guest_off_its_site_Å": 0.2, "largest_move_of_a_host_atom_Å": 0.58, "the_cell's_moment_μB": 1, "moment_on_the_guest_μB": 0.06, "highest_filled_orbital": {"eV": 0.64, "percent_on_the_guest": 5}, "lowest_empty_orbital": {"eV": 2.3, "percent_on_the_guest": 6}}, "-2": {"nearest_atoms_Å": {"N": [2.38, 2.38, 2.42, 2.46]}, "guest_off_its_site_Å": 0.09, "largest_move_of_a_host_atom_Å": 0.58, "the_cell's_moment_μB": 0, "highest_filled_orbital": {"eV": 0.78, "percent_on_the_guest": 5}, "lowest_empty_orbital": {"eV": 6.08, "percent_on_the_guest": 2}}}}, "DD-RSH-CAM": {"moments_and_shares": "Hirshfeld's and Voronoi's, in our DFT code", "nearest_atoms_of_the_replaced_atom_Å": {"N": [1.87, 1.87, 1.94, 1.96]}, "by_charge": {"+2": {"nearest_atoms_Å": {"N": [2.36, 2.36, 2.39, 2.41, 2.9]}, "guest_off_its_site_Å": 0.06, "largest_move_of_a_host_atom_Å": 0.51, "the_cell's_moment_μB": 4, "moment_on_the_guest_μB": 0.21, "highest_filled_orbital": {"eV": -0.19, "percent_on_the_guest": 0}, "lowest_empty_orbital": {"eV": 2.88, "percent_on_the_guest": 7}}, "+1": {"nearest_atoms_Å": {"N": [2.36, 2.36, 2.39, 2.5]}, "guest_off_its_site_Å": 0.06, "largest_move_of_a_host_atom_Å": 0.54, "the_cell's_moment_μB": 3, "moment_on_the_guest_μB": 0.16, "highest_filled_orbital": {"eV": 0.3, "percent_on_the_guest": 3}, "lowest_empty_orbital": {"eV": 3.03, "percent_on_the_guest": 7}}, "0": {"nearest_atoms_Å": {"N": [2.35, 2.36, 2.39, 2.49]}, "guest_off_its_site_Å": 0.18, "largest_move_of_a_host_atom_Å": 0.55, "the_cell's_moment_μB": 2, "moment_on_the_guest_μB": 0.11, "highest_filled_orbital": {"eV": 0.6, "percent_on_the_guest": 4}, "lowest_empty_orbital": {"eV": 3.23, "percent_on_the_guest": 7}}, "-1": {"nearest_atoms_Å": {"N": [2.34, 2.39, 2.39, 2.49]}, "guest_off_its_site_Å": 0.21, "largest_move_of_a_host_atom_Å": 0.58, "the_cell's_moment_μB": 1, "moment_on_the_guest_μB": 0.06, "highest_filled_orbital": {"eV": 0.66, "percent_on_the_guest": 5}, "lowest_empty_orbital": {"eV": 3.58, "percent_on_the_guest": 7}}, "-2": {"nearest_atoms_Å": {"N": [2.38, 2.38, 2.42, 2.47]}, "guest_off_its_site_Å": 0.1, "largest_move_of_a_host_atom_Å": 0.59, "the_cell's_moment_μB": 0, "highest_filled_orbital": {"eV": 0.78, "percent_on_the_guest": 5}, "lowest_empty_orbital": {"eV": 6.93, "percent_on_the_guest": 2}}}}}, "structure": {"host": {"relaxed_in": "r²SCAN", "relaxed_by": "our DFT code", "cell": {"a": 10.037, "b": 6.322, "c": 7.426, "beta": 132.42}, "sites": [["Sc", "2a", 0, 0, 0], ["Al", "2a", 0.0914, 0, 0.6677], ["Al", "2a", 0.5068, 0, 0.0055], ["Al", "2a", 0.5827, 0, 0.6645], ["Al", "4b", 0.2545, 0.253, 0.5017], ["Al", "4b", 0.3413, 0.2476, 0.1728], ["N", "2a", 0.2063, 0, 1.0004], ["N", "2a", 0.2828, 0, 0.6684], ["N", "2a", 0.7005, 0, 0.0034], ["N", "2a", 0.7621, 0, 0.6476], ["N", "4b", 0.0329, 0.2643, 0.1804], ["N", "4b", 0.4455, 0.2523, 0.5034]], "starting_structure": "an ordered model of a disordered alloy, made by putting other elements into a structure from the Materials Project or the Crystallography Open Database and relaxing it with the learned potential PET-OMat"}, "defect_in_r²SCAN": {"supercell_vectors_Å": [[-5.012, 6.322, 5.48], [5.012, 6.322, -5.48], [-5.026, 6.322, -5.484]], "the_16_nearest_atoms_from_the_guest_by_charge_Å": {"-1": [["N", -0.8, 0.0, -2.19], ["N", -0.81, -1.78, 1.35], ["N", -0.81, 1.79, 1.35], ["N", 2.47, 0.0, 0.19], ["N", -3.02, 0.0, 0.15], ["Al", 2.57, 0.0, -1.69], ["Al", -0.04, -1.67, -2.67], ["Al", -0.04, 1.67, -2.67], ["Al", -2.66, 0.0, -1.71], ["Sc", -0.08, -3.16, 0.2], ["Sc", -0.08, 3.16, 0.2], ["Al", 2.58, -1.6, 1.14], ["Al", 2.58, 1.6, 1.14], ["Al", -2.59, 1.6, 1.15], ["Al", -2.59, -1.59, 1.15], ["Al", -0.05, -1.6, 2.96]], "-2": [["N", -0.87, -1.84, 1.25], ["N", -0.87, 1.83, 1.25], ["N", -0.8, 0.0, -2.29], ["N", 2.46, 0.0, 0.03], ["N", -3.05, 0.0, 0.01], ["Al", 2.5, 0.0, -1.84], ["Sc", -0.13, 3.15, 0.05], ["Sc", -0.13, -3.15, 0.05], ["Al", 2.56, 1.59, 0.99], ["Al", 2.56, -1.6, 0.99], ["Al", -2.58, 0.0, -1.87], ["Al", -0.11, 1.6, -2.79], ["Al", -0.11, -1.61, -2.79], ["Al", -2.64, 1.59, 1.01], ["Al", -2.64, -1.6, 1.01], ["Al", -0.09, 1.62, 2.84]]}}}, "notes": {"on all the methods": ["Charges from +2 to −2 were calculated, in a supercell of 64 atoms whose images lie 9.8 Å apart. There, at one mean-value k-point, away from Γ, VASP relaxed 122 defect structures with PBEsol, and then, with r²SCAN, the best at each charge that the defect held. A relaxation stops, often at its first step in the second functional, once it is predicted to gain under 4 meV more in the first or 8 meV in the second (16 after its first step), and that gain is counted. One that runs out of steps may have up to 50 meV left. The size correction (after Kumagai and Oba) uses a static permittivity of 8.4 to 10.1 by axis. Of the structures in PBEsol, 28 began from random distortions on the reported site, at charges of +2, +1, 0, −1 and −2. Where PBEsol left other forms near the best there, the lowest few were relaxed in r²SCAN too. That stage found no clearly lower state that is counted. Each of three sites of Al had its own search through the charges. The numbers here are for the site Al2, on which the defect costs least in PBEsol at a charge of −2. Of the five sites that Al has, only three were calculated.", "The levels on the other sites are only for information, and are from r²SCAN's energies in the first supercell, counted from HSE06's valence-band top. So a lower state on another site may have been missed.", "Only the nearest neighbours are listed, so longer bonds may be left out.", "An element's sites are numbered in the order in which the structure lists them.", "Every value leaves out spin–orbit coupling, which in r²SCAN hardly changes the host's gap.", "The host was relaxed with its symmetry kept. On a coarser k-mesh that both codes took, VASP's gap with the supercell's PAW files differs from our DFT code's in HSE06 by −0.011 eV (−0.2%), and in DD-RSH-CAM by −0.051 eV (−0.8%). The conduction-band bottom is set by our DFT code's gap, so depths below it from VASP's cells would change by as much against VASP's own.", "DD-RSH-CAM's share of exact exchange comes from the electronic permittivity in r²SCAN, and wasn't made self-consistent. Fitted to the screening in the random-phase approximation on r²SCAN's bands, its inverse range is 1.42 Å⁻¹.", "The search can still miss a lower structure. In 91 settled defects of a random sample, twelve further random starting structures at each charge that they held lowered the least energy at some Fermi level by over 0.1 eV in 11, in r²SCAN's first supercell. The median of those falls was 0.4 eV (17% of the gap), and the largest 1.9 eV. Counting unstable charges too, 27 of 424 states fell by over 0.1 eV. This record's values include no such further random structures.", "To scale any error here, 0.1 eV is 1.9% of this crystal's gap in HSE06. The tests and other runs of ours that the methods' notes cite mostly used earlier builds of the programs."], "on r²SCAN": ["Aligned by the mean electrostatic potential, HSE06's valence-band top lies 0.62 eV below r²SCAN's, and its conduction-band bottom 0.05 eV above r²SCAN's, whose gap is 4.67 eV with the supercell's settings. Unless it is said below, a deep level stays put while those edges move, so its depth changes by that edge's shift.", "With r²SCAN, VASP also relaxed the states that are stable or nearly so in a larger supercell, of 128 atoms whose images lie 11.9 Å apart, and corrected them likewise. That changed their energies by +0.02 eV at −1, +0.03 eV at −1 with the hole trapped and +0.14 eV at −2. The results include those changes, while the structures are the first cell's. Any other charge takes the change of the nearest one that was repeated without a trapped carrier. Counting from the valence-band top, the first cell alone gave (0/−1) not settled; (−1/−2) at 2.36 eV. A still larger cell might move (−1/−2) and the formation energy by up to as much again, either way.", "The level (0/−1) isn't given: a further hole may well be held like the one before it, but this method can't show how deeply. At the level (−1/−2) the hole is localised on a single N (one with 3 Al and 1 K neighbours). Its energy is taken from the orbital that it empties, in the distorted cell with that orbital filled, since r²SCAN would spread it out, and moves with the valence-band top from r²SCAN to HSE06. It isn't known whether the defect can turn positive.", "At a charge of −2, it has 4 N at 2.38 to 2.46 Å, where Al had 4 N at 1.87 to 1.95 Å. At a charge of −1 the defect has the localised hole. 64% of its orbital is on one N, with 14% on one K nearby. The N's 3 bonds to Al, of 1.82 Å, lengthen by 0.08 Å, and its bond to K, of 2.42 Å, shortens by 0.09 Å.", "These energies put the crystal 84 meV per atom above its competing phases of other formulas, so it is taken as level with them, which narrows the chemical potentials' range or fixes them.", "At a charge of −1 the defect can capture an electron from the conduction-band bottom, which frees 2.88 eV. The atoms then move, by 1.5 amu^½ Å in mass-weighted distance, and give 0.74 eV to phonons, so the emission peaks at 2.15 eV. That relaxation includes its change of −0.03 eV from the first supercell to the larger one in r²SCAN, since that cell changed the two charges' energies unequally. Of the first supercell's 0.77 eV, 0.25 eV is the correction for the cell's size, mostly for the ions' polarisation beyond it. The motion and its forces are only those within the cell. By the forces that set off that motion, the phonons' mean energy is 74 meV, and so the Huang–Rhys factor is 9.9. That makes the band 0.55 eV wide at half its height in the cold, and 0.58 eV at 300 K. The two states' parabolas cross 1.6 eV up, which is the classical barrier to capture without light. Any error in HSE06's gap passes into these energies. Stiff modes rule the phonons' mean energy, so the Huang–Rhys factor is a lower bound. In our tests of an earlier version of this method in GaN, emission peaks were 0.15 to 0.9 eV too low, or 4 to 26% of its gap.", "These further numbers aren't settled. States at a charge of +2, +1 and 0 aren't counted, since this method can't put a further, loosely held hole on the same footing as the trapped first one. If they are counted, then by r²SCAN's own states, at +2, +1, 0, −1 and −2, without the trapped one, (+2/+1) lies 0.66 eV above the valence-band top, (+1/0) lies 1.32 eV above the valence-band top and (0/−1) lies 1.55 eV above the valence-band top.", "By this method a hole also traps itself in the perfect crystal, by 0.40 eV, so no more than the rest of its depth binds it to the defect.", "These numbers aren't settled, and are only for information. With the Fermi level at the valence-band top, the formation energy came out at 7.65 eV or less at a charge of 0. A bound isn't a run's energy, but that of the next charge with a weakly bound carrier added.", "N₂ is taken as no richer than at 1000 K and 1 bar, and all else is at 0 K. With the Fermi level less than 0.19 eV below the conduction-band bottom its energy is below zero, so it would form until it had pushed the Fermi level back. No growth is in equilibrium with so unstable a crystal. ", "The supercell's shape and volume were held, and the strain around this K reaches its images, so the formation energies may be too high or too low.", "HSE06 often makes so wide a gap too narrow, by a few tenths of an eV or, in the widest, by over 2 eV, so levels may lie further from one edge or both than is given, and one just inside the true gap may be missed. The edges' error also passes into the formation energies of charged states, and of those with a shallow or localised carrier.", "The chemical potentials rest on energies at 0 K in r²SCAN, by our DFT code, of the elements, the host and any competing phases, each relaxed within its symmetry and searched for lower magnetic states in small cells. Those phases were picked from lists of known and predicted crystals by earlier calculations and learned potentials' estimates, so one may have been missed. Unmeasured cells that seem to be only the host with a little of the guest weren't counted."], "on HSE06": ["Our DFT code then relaxed the perfect cell and seven of the defect's structures in HSE06, on the same lattice. The perfect cell's atoms moved by up to 0.01 Å, which gained 0.01 eV, and the defect's structures were given the same moves beforehand. The valence-band top and the gap of 5.35 eV are HSE06's by our DFT code for the crystal's own cell, whose atoms were relaxed likewise, but on a k-mesh and with its symmetry kept. That hardly changed the gap.", "At each structure's end our DFT code searched for a lower electronic state, with the net spin free. The atoms were held in that search, so it can miss a state that is lower only once they have moved. For the states that count it found none more than 0.03 eV lower.", "At a charge of 0 the defect was also relaxed from this hybrid's state at a charge of −1, with a further hole put on another N nearby, which gave the state that counts, whose gain on relaxing is from there. It takes the larger supercell's change at −1, whatever is said of its own charge.", "With r²SCAN, VASP also relaxed the states that are stable or nearly so in a larger supercell, of 128 atoms whose images lie 11.9 Å apart, and corrected them likewise. That changed their energies by +0.03 eV at −1 and +0.14 eV at −2. HSE06 wasn't run in that cell, and its energies at those charges are given the same changes. A still larger cell might move a level by up to as much again, either way. Any other charge takes the change of the nearest one that was repeated without a trapped carrier. Where its own hole is spread and not trapped, that state takes the change of the one without it.", "As the Fermi level rises through the gap, the defect's charge goes from +2 to +1, then 0, then −1, then −2. (+2/+1) lies 0.43 eV above the valence-band top and 4.92 eV below the conduction-band bottom. (+1/0) lies 1.07 eV above the valence-band top and 4.27 eV below the conduction-band bottom. (0/−1) lies 1.51 eV above the valence-band top and 3.83 eV below the conduction-band bottom. (−1/−2) lies 2.11 eV above the valence-band top and 3.23 eV below the conduction-band bottom.", "Counting from the valence-band top, the study from r²SCAN's energies, in the same gap, has (0/−1) not settled; (−1/−2) at 2.46 eV. That study's energy at a charge of −1 isn't plain r²SCAN's, whose self-interaction tends to spread a carrier. The trapped hole's energy is taken from its orbital, as calculated in the same structure without that carrier.", "At a charge of −2, it has 4 N at 2.38 to 2.46 Å, where Al had 4 N at 1.88 to 1.95 Å. At a charge of −1, with one unpaired electron and 69% of the atoms' spin on one N, it has 4 N at 2.34 to 2.48 Å, where Al had 4 N at 1.88 to 1.95 Å. At a charge of 0, with two unpaired electrons and 69% of the atoms' spin on two N, it has 4 N at 2.35 to 2.49 Å, where Al had 4 N at 1.88 to 1.95 Å. At a charge of +1, with three unpaired electrons and 69% of the atoms' spin on three N, it has 4 N at 2.36 to 2.48 Å, where Al had 4 N at 1.88 to 1.95 Å. At a charge of +2, with four unpaired electrons and 67% of the atoms' spin on four N, it has 4 N at 2.36 to 2.41 Å, where Al had 4 N at 1.88 to 1.95 Å.", "The defect's own relaxation in HSE06 gained 0.01 eV at +2, 0.01 eV at +1, 0.63 eV at 0, 0.03 eV at −1 and 0.01 eV at −2. With self-interaction taken out, the study in r²SCAN traps a hole 2.46 eV from the valence-band top, at a charge of −1. Methods can differ by half an eV or more on such a carrier, even on one structure.", "At a charge of −1 the defect can capture an electron from the conduction-band bottom, which frees 3.23 eV. The atoms then move, by 1.5 amu^½ Å in mass-weighted distance, and give 0.81 eV to phonons, so the emission peaks at 2.42 eV. Of that relaxation, 0.22 eV is the correction for the cell's size, mostly for the ions' polarisation beyond it. The motion and its forces are only those within the cell. By the forces that set off that motion, the phonons' mean energy is 74 meV, and so the Huang–Rhys factor is 11. That makes the band 0.58 eV wide at half its height in the cold, and 0.61 eV at 300 K. The two states' parabolas cross 1.8 eV up, which is the classical barrier to capture without light. Any error in HSE06's gap passes into these energies. Stiff modes rule the phonons' mean energy, so the Huang–Rhys factor is a lower bound. This hybrid's light, as it's calculated here, wasn't checked against measurement.", "HSE06 often makes so wide a gap too narrow, by a few tenths of an eV or, in the widest, by over 2 eV, so levels may lie further from one edge or both than is given, and one just inside the true gap may be missed.", "The search can miss holes that are trapped on separate anions, and the hybrid was given a further start for them only where its notes say so, on one choice of atoms. So a state with several holes may lie lower than any here, by some tenths of an eV or more, which would move or add levels on the valence band's side.", "A further hole began with its spin parallel to the others. "], "on DD-RSH-CAM": ["Our DFT code then relaxed the perfect cell and seven of the defect's structures in DD-RSH-CAM, on the same lattice. The perfect cell's atoms moved by up to 0.01 Å, which gained 0.01 eV, and the defect's structures were given the same moves beforehand. The valence-band top and the gap of 6.00 eV are DD-RSH-CAM's by our DFT code for the crystal's own cell, whose atoms were relaxed likewise, but on a k-mesh and with its symmetry kept. That hardly changed the gap. DD-RSH-CAM's share of exact exchange falls from 100% at short range to 22% at long range, which is the inverse of the crystal's electronic permittivity, and is half way between at 0.3 Å.", "At each structure's end our DFT code searched for a lower electronic state, with the net spin free. The atoms were held in that search, so it can miss a state that is lower only once they have moved. For the states that count it found none more than 0.03 eV lower.", "At a charge of 0 the defect was also relaxed from this hybrid's state at a charge of −1, with a further hole put on another N nearby, which gave the state that counts, whose gain on relaxing is from there. It takes the larger supercell's change at −1, whatever is said of its own charge.", "With r²SCAN, VASP also relaxed the states that are stable or nearly so in a larger supercell, of 128 atoms whose images lie 11.9 Å apart, and corrected them likewise. That changed their energies by +0.03 eV at −1 and +0.14 eV at −2. DD-RSH-CAM wasn't run in that cell, and its energies at those charges are given the same changes. A still larger cell might move a level by up to as much again, either way. Any other charge takes the change of the nearest one that was repeated without a trapped carrier. Where its own hole is spread and not trapped, that state takes the change of the one without it.", "As the Fermi level rises through the gap, the defect's charge goes from +2 to +1, then 0, then −1, then −2. (+2/+1) lies 1.01 eV above the valence-band top and 4.99 eV below the conduction-band bottom. (+1/0) lies 1.71 eV above the valence-band top and 4.30 eV below the conduction-band bottom. (0/−1) lies 2.17 eV above the valence-band top and 3.84 eV below the conduction-band bottom. (−1/−2) lies 2.76 eV above the valence-band top and 3.24 eV below the conduction-band bottom.", "Counting from the valence-band top, the study from r²SCAN's energies, in HSE06's gap of 5.3 eV, has (0/−1) not settled; (−1/−2) at 2.46 eV. That puts (−1/−2) 2.88 eV below HSE06's conduction-band bottom. That study's energy at a charge of −1 isn't plain r²SCAN's, whose self-interaction tends to spread a carrier. The trapped hole's energy is taken from its orbital, as calculated in the same structure without that carrier.", "At a charge of −2, it has 4 N at 2.38 to 2.47 Å, where Al had 4 N at 1.87 to 1.96 Å. At a charge of −1, with one unpaired electron and 72% of the atoms' spin on one N, it has 4 N at 2.34 to 2.49 Å, where Al had 4 N at 1.87 to 1.96 Å. At a charge of 0, with two unpaired electrons and 72% of the atoms' spin on two N, it has 4 N at 2.35 to 2.49 Å, where Al had 4 N at 1.87 to 1.96 Å. At a charge of +1, with three unpaired electrons and 72% of the atoms' spin on three N, it has 4 N at 2.36 to 2.50 Å, where Al had 4 N at 1.87 to 1.96 Å. At a charge of +2, with four unpaired electrons and 71% of the atoms' spin on four N, it has 4 N at 2.36 to 2.41 Å, where Al had 4 N at 1.87 to 1.96 Å.", "The defect's own relaxation in DD-RSH-CAM gained 0.03 eV at +2, 0.02 eV at +1, 0.59 eV at 0, 0.03 eV at −1 and 0.01 eV at −2. With self-interaction taken out, the study in r²SCAN traps a hole 2.46 eV from the valence-band top, at a charge of −1. Methods can differ by half an eV or more on such a carrier, even on one structure.", "At a charge of −1 the defect can capture an electron from the conduction-band bottom, which frees 3.24 eV. The atoms then move, by 1.6 amu^½ Å in mass-weighted distance, and give 0.90 eV to phonons, so the emission peaks at 2.34 eV. Of that relaxation, 0.21 eV is the correction for the cell's size, mostly for the ions' polarisation beyond it. The motion and its forces are only those within the cell. By the forces that set off that motion, the phonons' mean energy is 74 meV, and so the Huang–Rhys factor is 12. That makes the band 0.61 eV wide at half its height in the cold, and 0.64 eV at 300 K. The two states' parabolas cross 1.5 eV up, which is the classical barrier to capture without light. Any error in DD-RSH-CAM's gap passes into these energies. Stiff modes rule the phonons' mean energy, so the Huang–Rhys factor is a lower bound. This hybrid's light, as it's calculated here, wasn't checked against measurement.", "The search can miss holes that are trapped on separate anions, and the hybrid was given a further start for them only where its notes say so, on one choice of atoms. So a state with several holes may lie lower than any here, by some tenths of an eV or more, which would move or add levels on the valence band's side.", "A further hole began with its spin parallel to the others. "]}, "run_times": ["HSE06 single point, with a search for lower states, in our DFT code, 2 runs (64 atoms): 98 to 113 s each on 8 vCPUs (AMD EPYC, Intel Xeon).", "HSE06 relaxation, with a search for lower states, in our DFT code, 8 runs (64 atoms): 65 to 1,236 s each on 8 vCPUs (AMD EPYC, Intel Xeon).", "HSE06 band edges of the host in our DFT code (16 atoms): 15 s on 16 vCPUs (AMD EPYC).", "HSE06 relaxation of the host's own cell in our DFT code (16 atoms): 73 s on 8 vCPUs (Intel Xeon).", "HSE06 band edges of the host in our DFT code (16 atoms): 43 s on 8 vCPUs (AMD EPYC).", "DD-RSH-CAM single point, with a search for lower states, in our DFT code, 2 runs (64 atoms): 76 to 198 s each on 8 vCPUs (AMD EPYC).", "DD-RSH-CAM relaxation, with a search for lower states, in our DFT code, 8 runs (64 atoms): 95 to 1,585 s each on 8 vCPUs (AMD EPYC, Intel Xeon).", "DD-RSH-CAM band edges of the host in our DFT code (16 atoms): 23 s on 16 vCPUs (AMD EPYC).", "DD-RSH-CAM relaxation of the host's own cell in our DFT code (16 atoms): 127 s on 8 vCPUs (Intel Xeon).", "DD-RSH-CAM band edges of the host in our DFT code (16 atoms): 192 s on 8 vCPUs (Intel Xeon).", "HSE06 single point of a reference in our DFT code, 2 runs (1 atoms): 12 to 30 s each on 8 vCPUs (AMD EPYC).", "r²SCAN single point, with a search for lower states, in our DFT code, 3 runs (64 atoms): 20 to 37 s each on 8 vCPUs (AMD EPYC, Intel Xeon).", "r²SCAN single point of a reference in our DFT code, 2 runs (1 atoms): 3 to 5 s each on 8 vCPUs (AMD EPYC)."]}